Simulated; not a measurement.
{"formula": "Sr3SeF3", "space_group": "R-3", "property": "spin–orbit splittings at the band edges", "method": {"name": "r²SCAN with spin–orbit coupling", "program": "dft", "known_error": "In our tests on 11 semiconductors with no atom heavier than tellurium, r²SCAN's split-off energies were typically 5% under the measured ones (in Carrier and Wei, arXiv:cond-mat/0403409), while its gaps are usually too narrow, and its spin splittings have had only one test against measurement (Sakano et al., arXiv:1205.3005)."}, "notes": ["The bands, and so the gap, were made self-consistent with spin–orbit coupling, with no atom moved.", "The crystal has an inversion, which with time reversal keeps every level twofold, so no band's spins are split.", "Coordinates of k are in the reciprocal axes of the conventional cell."], "values": {"r²SCAN_gap_without_the_coupling_eV": 0.94, "r²SCAN_gap_with_the_coupling_eV": 0.94, "valence_top_at": "near k = (0, 0.46, 1.17)", "conduction_bottom_at": "zone-boundary point k = (0, 0, 1.5)", "valence_spin_splitting_meV": 0, "valence_spin_splitting_coefficient_α_eV_Å": 0, "conduction_spin_splitting_meV": 0, "conduction_spin_splitting_coefficient_α_eV_Å": 0}, "structure": {"cell": {"a": 7.284, "c": 21.085}, "sites": [["Sr", "18f", 0.0004, 0.3274, 0.0881], ["Se", "6c", 0, 0, 0.3333], ["F", "18f", 0.002, 0.3322, 0.2057]], "relaxed_in": "r²SCAN", "starting_structure": "a calculated one from the Alexandria database"}, "ground_state": {"method": "r²SCAN", "program": "dft", "energy_above_hull_meV_per_atom": 78, "magnetic_order": "none"}, "notes_on_the_results": {"notes": ["Without the coupling, neither edge is a threefold level that lies clear of the other bands, so no split-off energy is given.", "The remaining notes are on the crystal's structure and ground state.", "At its size, the gap in r²SCAN is typically 20 to 40% too narrow, by our tests, and can be under half the real one."]}, "run_times": {"this_property": ["r²SCAN+SOC single point with band energies (14 atoms, 4×4×4 k-mesh, with a search for the band edges over many further k-points): 16 s on 16 vCPUs (AMD EPYC)."]}}